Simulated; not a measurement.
{"formula": "Ca2Cu9Zn3", "space_group": "C222", "property": "vacancy", "of": {"defect": "Ca vacancy", "charge": 0}, "method": {"name": "r²SCAN supercell, relaxed in a fixed cell", "program": "dft", "known_error": "In 25 pure metals the vacancy's energy was 0.3 eV from the measured one on average and up to 1.1 eV off; no alloy or metallic compound was checked, and of magnetic compounds only two oxides, whose O vacancies were 0.3 and 0.9 eV too high."}, "notes": ["It is in a supercell of 56 atoms that repeats every 9.9 Å.", "In the compound the chemical potential of Ca is at most its element's, and wherever it is lower, the vacancy costs less by as much."], "caution": "Some of these results are doubtful; see the notes after them.", "structure": {"cell": {"a": 4.934, "b": 9.037, "c": 9.05}, "sites": [["Ca", "4k", 0.25, 0.25, 0.2487], ["Cu", "2a", 0, 0, 0], ["Cu", "4k", 0.25, 0.25, 0.5597], ["Cu", "4k", 0.25, 0.25, 0.9415], ["Cu", "8l", 0.2475, 0.0595, 0.752], ["Zn", "2b", 0, 0.5, 0], ["Zn", "2c", 0.5, 0, 0.5], ["Zn", "2d", 0, 0, 0.5]], "relaxed_in": "r²SCAN", "starting_structure": "a guess, made by putting other elements into another crystal's structure, and relaxing or resizing it with learned potentials"}, "values": {"formation_energy_with_its_atom_put_in_its_element_eV": 2.2, "the_same_with_no_atom_moved_eV": 2.6, "element_as": "fcc Ca (space group Fm-3m)", "change_of_net_moment_muB": 0.0}, "ground_state": {"method": "r²SCAN", "program": "dft", "energy_above_hull_meV_per_atom": 51, "magnetic_order": "none"}, "notes_on_the_results": {"notes": ["The energy with no atom moved is rough, since it adds the gain by relaxing as found on the relaxation's coarser k-points.", "Relaxing moves the nearest atoms: 12 Cu by 0.04 to 0.28 Å inwards.", "The final run's finer k-points lowered the vacancy's energy by 0.12 eV, which is included. A learned potential (PET-OMat) gave DFT its first guess, and found no other low minimum by pushing the atoms around this vacancy."]}, "run_times": {"this_property": ["The learned potential PET-OMat, relaxations of a supercell with a vacancy (55 atoms, 1 defect position): 29 s on 16 vCPUs (Intel Xeon).", "r²SCAN relaxation in a fixed cell, 2 runs (3×3×3 k-mesh, 4 steps): 89 s (56 atoms) and 2.0 min (55 atoms) on 16 vCPUs (Intel Xeon).", "r²SCAN single point, 5 runs: from 44 s (55 atoms, 3×3×3 k-mesh) to 5.6 min (55 atoms, 192 k-points) on 16 vCPUs, summing to 11 min.", "r²SCAN single point (14 atoms, 108 k-points): 48 s on 4 vCPUs (Intel Xeon).", "Together these used 4.0 vCPU-hours.", "Its runs, timed or not, include those on the perfect crystal, but not any shared ones behind its element's energy."]}}